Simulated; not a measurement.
{"molecule": "Hacac", "what": "The cross section and rate for the ionisation of acetylacetone (enol) by electrons, with its polarisability, in the gas", "formula": "C5H8O2", "smiles": "C/C(O)=C/C(C)=O", "about": "Each species is calculated as one molecule in vacuum, in its lowest form found. Molecules are chosen to fill series, and some have never been made.", "series": ["The ions of β-diketones and their imines, in the gas"], "method": {"structure": "The lowest form found of the neutral, a singlet, from starts that the learned potential OrbMol-v2 proposed. It was relaxed in ωB97X-D3(BJ), in PySCF.", "cross_section": "The binary-encounter-Bethe (BEB) model of Kim and Rudd (Phys. Rev. A 50, 3954), a formula with no fitted constant, on the binding and kinetic energies of Hartree–Fock orbitals from PySCF 2.15.1. Those are in def2-TZVP. The level with the largest share (99%) of the orbital that ωB97X-D3(BJ)'s ion lacks is moved to ωB97M-V's vertical ionisation energy, as is any that lies above that, and the others keep Hartree–Fock's energies, which are often too deep. The rates depend strongly on those levels, so they're rougher than the peak. It's the total over all the ions that a collision gives, but leaves out excitation followed by autoionisation. Orbitals of like energies are listed together.", "on_G₀W₀'s_levels": "The same sum, on ωB97X-D3(BJ)'s orbitals in that basis, with their binding energies from PySCF's G₀W₀ (density-fitted, by analytic continuation), and with no level moved. Each estimates a band of the photoelectron spectrum, without spin–orbit coupling, though beyond about 20 eV a real band often breaks up into satellites. Levels that DFT puts deeper than 40 eV only keep DFT's energies, and are marked so. A level's make-up is Löwdin's, in the free atoms' orbitals.", "dipole_and_polarisability": "ωB97M-V without its VV10 term, in PySCF, with all electrons in x2c-TZVPPall and diffuse functions. The polarisability is the electronic part alone, from the dipole in small static fields."}, "checks_against_measurements": ["On 13 measured peak cross sections of main-group molecules (etchants, CO2 and halides of Si, Ga, Ge and Sn), BEB on Hartree–Fock's levels is off by a mean of 1.54 Å² (20.6%), and it misses the limits that were set beforehand (20% in values, 50% in their differences, and 85% of those with the right sign). Its mean signed error is -9.8%, and its largest is 3.71 Å². Its differences between related molecules are 38% off, and 10 of the 11 that are clearly not zero have the right sign. On those 13, BEB on G₀W₀'s levels is off by 22.7%, and misses the limits too. On 7 more (alcohols, oxides of nitrogen and C2H2), which are too few to judge, the two are off by 12.5% and 20.6%, or 16.1% and 19.5% with a rough value for SiMe4.", "The rates, and the cross sections away from the peak, aren't checked.", "On 240 measured photoelectron bands up to 20 eV, of 50 small closed-shell molecules with no metal (matched in order), G₀W₀ is off by a mean of 0.24 eV (1.6%) and at most 1.0 eV, which passes the limit of 3% that was set beforehand. On 58 measured first bands of closed shells, many with heavy atoms, G₀W₀ is off by a mean of 0.15 eV (1.3%) and at most 0.5 eV, which passes the limit of 3% that was set beforehand. Radicals' aren't checked.", "On 16 measured polarisabilities (of hydrides, halides, three metallocenes and OsO4), ωB97M-V is off by a mean of 0.31 Å³ (3.6%), which passes the limit of 6% that was set beforehand, as do its trends. Its mean signed error is -2.2%, and its largest is 0.93 Å³. Its differences between related molecules are 11% off, and 23 of the 23 that are clearly not zero have the right sign."], "vertical_ionisation_energy_eV": {"ωB97M-V": 9.05, "PBE0-D3(BJ)": 9.0, "r²SCAN-D4": 8.94, "B2GP-PLYP-D3(BJ)": 9.13, "CCSD(T)": 9.17}, "Hartree–Fock_orbitals_[binding_eV,kinetic_eV,electrons]": [[9.5, 37.6, 2, "moved to the ionisation energy"], [11.4, 61.2, 2], [13.8, 47.4, 2], [14.6, 46.2, 2], [14.8, 40.5, 4], [15.5, 30.2, 2], [16.1, 38.6, 2], [16.2, 29.2, 2], [16.5, 50.2, 2], [17.0, 34.0, 2], [18.2, 48.9, 2], [18.8, 42.7, 2], [21.2, 47.0, 2], [22.2, 47.1, 2], [26.3, 38.0, 2], [27.8, 39.8, 2], [29.3, 44.3, 2], [37.4, 72.2, 2], [38.7, 67.2, 2], [306.8, 435.9, 10], [559.5, 794.4, 4]], "BEB_cross_section_Å²": {"10 eV": 0.145, "12 eV": 0.491, "15 eV": 1.18, "20 eV": 3.64, "30 eV": 8.05, "50 eV": 12.3, "70 eV": 13.5, "100 eV": 13.6, "200 eV": 11.2, "500 eV": 6.8, "1000 eV": 4.18}, "its_peak": {"eV": 85, "Å²": 13.7}, "BEB_rate_coefficient_for_Maxwellian_electrons_m³_per_s": {"kT = 2 eV": {"value": 2.6e-16, "with_the_methods'_highest_and_lowest_ionisation_energies": [2.5e-16, 2.8e-16]}, "kT = 3 eV": {"value": 2e-15, "with_the_methods'_highest_and_lowest_ionisation_energies": [2e-15, 2.1e-15]}, "kT = 5 eV": {"value": 1.4e-14, "with_the_methods'_highest_and_lowest_ionisation_energies": [1.4e-14, 1.4e-14]}, "kT = 10 eV": {"value": 8e-14, "with_the_methods'_highest_and_lowest_ionisation_energies": [7.9e-14, 8e-14]}}, "on_G₀W₀'s_levels": {"G₀W₀_levels_[binding_eV,kinetic_eV,electrons,make-up]": [[9.2, 42.4, 2, "63% C 2p, 33% O 2p"], [10.0, 64.2, 2, "71% O 2p, 24% C 2p"], [12.7, 50.0, 2, "59% O 2p, 28% C 2p"], [13.2, 54.6, 2, "49% O 2p, 32% C 2p"], [13.7, 39.2, 4, "48% C 2p, 25% O 2p"], [14.6, 31.7, 2, "55% C 2p, 35% H 1s"], [14.8, 40.6, 2, "54% C 2p, 22% H 1s"], [14.8, 49.7, 2, "46% C 2p, 40% O 2p"], [15.2, 29.9, 2, "59% C 2p, 24% H 1s"], [15.6, 31.7, 2, "60% C 2p, 21% O 2p"], [16.4, 48.6, 2, "42% C 2p, 34% O 2p"], [16.8, 39.9, 2, "43% C 2p, 24% O 2p"], [19.0, 46.2, 2, "38% C 2p, 25% O 2p"], [19.9, 48.0, 2, "30% O 2p, 23% C 2p"], [23.0, 39.1, 2, "43% C 2s, 32% C 2p"], [24.2, 40.9, 2, "48% C 2s, 23% C 2p"], [25.2, 45.0, 2, "57% C 2s"], [31.6, 72.9, 2, "58% O 2s"], [33.0, 67.2, 2, "56% O 2s"], [280.6, 435.4, 10, "99% C 1s", "DFT's"], [523.1, 793.8, 4, "100% O 1s", "DFT's"]], "BEB_cross_section_Å²": {"10 eV": 0.108, "12 eV": 0.556, "15 eV": 1.58, "20 eV": 4.75, "30 eV": 9.8, "50 eV": 14.4, "70 eV": 15.6, "100 eV": 15.5, "200 eV": 12.7, "500 eV": 7.6, "1000 eV": 4.65}, "its_peak": {"eV": 81, "Å²": 15.7}, "BEB_rate_coefficient_for_Maxwellian_electrons_m³_per_s": {"kT = 2 eV": 3.1e-16, "kT = 3 eV": 2.5e-15, "kT = 5 eV": 1.7e-14, "kT = 10 eV": 9.7e-14}, "agreement": "Its first level, at 9.20 eV, is 2% above ωB97M-V's vertical ionisation energy. Its peak is 15% above that on Hartree–Fock's levels, and its rate at kT = 3 eV is 25% above theirs."}, "in_ωB97M-V": {"dipole_moment_D": 3.15, "mean_polarisability_Å³": 11.0}, "atoms_in_ωB97X-D3(BJ)_Å": "C 0.000 0.000 0.000; C -1.368 0.158 -0.587; O -1.417 0.992 -1.615; C -2.484 -0.488 -0.121; C -3.770 -0.268 -0.753; C -4.973 -1.000 -0.208; O -3.896 0.502 -1.721; H 0.370 0.982 0.334; H -0.002 -0.698 0.847; H 0.691 -0.366 -0.775; H -2.382 1.007 -1.906; H -2.401 -1.167 0.728; H -4.804 -2.088 -0.253; H -5.867 -0.738 -0.789; H -5.126 -0.735 0.851", "run_times": ["ωB97X-D3(BJ) relaxations of a neutral species, with its vibrations, and its single points in four functionals and with spin–orbit coupling, and its ions at that structure, its Hartree–Fock orbitals and its dipole in small fields, in PySCF (15 atoms): 549 s on 8 vCPUs (AMD EPYC).", "ωB97X-D3(BJ) single points of a neutral and its cation, with the neutral's Hartree–Fock orbitals and G0W0 levels, in PySCF (15 atoms): 69 s on 4 vCPUs (AMD EPYC)."]}